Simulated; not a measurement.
{"formula": "ThPa2Fe", "space_group": "Cmcm", "property": "plasma frequency and Fermi velocity", "method": {"name": "r²SCAN", "program": "The DFT code and BoltzTraP2 26.3.1", "known_error": "In our tests on 28 metals, its plasma frequencies missed the measured ones by 13% in the median and were mostly too high, most of all in the magnets Fe and FeSn, at 1.7 and 2.6 times the measured."}, "notes": ["BoltzTraP2 interpolated the bands from 1400 irreducible k-points. The sums over the Fermi surface are at 300 K, without spin–orbit coupling. The plasma frequency is Drude's, unscreened. All electrons are taken to have one mean free path λ, which isn't calculated. Correlations that make electrons heavier are left out.", "In reality an actinide's 5f bands are much changed by spin–orbit coupling and by correlation, which are left out, so these figures are only a rough guide wherever those bands reach the Fermi level.", "The remaining notes are on the crystal's structure and ground state.", "Few compounds of Pa have been made, so a missing competing phase is likelier than usual.", "r²SCAN puts the magnetic metals Cr, Fe and Co too low in energy beside many of their compounds, so one that has been made can seem unstable, most of all where that element is among its competing phases.", "DFT can miss strong correlation in the 5f bands of protactinium, so the real states at the Fermi level may be quite different."], "structure": {"cell": {"a": 3.497, "b": 11.268, "c": 9.363}, "sites": [["Th", "4c", 0, 0.0865, 0.25], ["Pa", "8f", 0, 0.3612, 0.0613], ["Fe", "4c", 0, 0.8099, 0.25]], "relaxed_in": "r²SCAN", "starting_structure": "a calculated one from the Alexandria database"}, "values": {"plasma_frequency_eV": 4.66, "rms_fermi_velocity_1e5_m_per_s": 4.02, "resistivity_times_mean_free_path_1e-16_ohm_m2": 9.89, "lowest_plasma_frequency_eV": 3.61, "highest_plasma_frequency_eV": 5.26, "resistivity_times_mean_free_path_along_best_axis_1e-16_ohm_m2": 7.44, "resistivity_times_mean_free_path_along_worst_axis_1e-16_ohm_m2": 16.6}, "ground_state": {"method": "r²SCAN", "program": "dft", "energy_above_hull_meV_per_atom": 3, "magnetic_order": "none"}, "notes_on_the_results": {"notes": ["The plasma frequency is 5.26 eV along a, 4.95 along c and 3.61 along b, with a root mean square of 4.66. On their own k-mesh, these sums have 1.18 states per eV and atom at the Fermi level.", "The resistivity times λ is 7.44 × 10⁻¹⁶ Ω m² along a, 9.18 along c and 16.6 along b, with a harmonic mean of 9.89."]}, "run_times": {"this_property": ["r²SCAN single point with band energies (8 atoms, 288 k-points, bands at 88 k-points): 17 s on 4 vCPUs (AMD EPYC).", "r²SCAN single point with band energies, 6 runs (8 atoms, 288 k-points): from 9 s (bands at 220 k-points) to 54 s (bands at 1,400 k-points) on 16 vCPUs, summing to 2.2 min.", "BoltzTraP2, band interpolation and Boltzmann transport, 4 runs (8 atoms, 10 bands): from 4 s (88 irreducible k-points) to 12 s (1,400 irreducible k-points) on 4 vCPUs (AMD EPYC), summing to 26 s.", "Together these used 39 vCPU-minutes."]}}